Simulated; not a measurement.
{"formula": "Pd3Bi", "space_group": "I4/mmm", "property": "optical response and colour of a metal", "method": {"name": "r²SCAN", "program": "dft", "known_error": "In our tests on 21 metals, its reflectance near 633 nm missed the measured one by 4 percentage points in the median, but by 19 to 28 in copper, TiN and AuAl₂, and in an earlier test by 38 in VN."}, "notes": ["The spectrum is that of independent particles, without local fields or spin–orbit coupling. The free electrons' damping isn't calculated, but taken as 0.1 eV. The transitions between bands are smeared by 0.1 eV, and their lifetimes, which would smooth peaks and dips, are left out.", "A reflectance is a flat surface's at normal incidence, and the colour is that of its mirror reflection in daylight. They and ε are means over polarisations. The film is free-standing and has that mean ε, and the sunlight is AM1.5G. The sphere is far smaller than the wavelength, and a value for a range is a mean over photon energy.", "The lowest plasmon is taken as the first energy at which ε₁ rises through zero with an ε₂ under 2, or under 5 if that zero is sharp. The strongest peak of energy loss can lie far higher."], "caution": "The crystal's structure or ground state is in some doubt; see the notes after the results.", "structure": {"cell": {"a": 4.115, "c": 8.173}, "sites": [["Pd", "2a", 0, 0, 0], ["Pd", "4d", 0, 0.5, 0.25], ["Bi", "2b", 0, 0, 0.5]], "relaxed_in": "r²SCAN", "starting_structure": "a calculated one from the Alexandria database"}, "values": {"unscreened_plasma_energy_of_free_electrons_eV": 4.87, "least_unscreened_plasma_energy_over_polarisations_eV": 4.28, "polarisation_of_plasmon_and_onset": "along c", "lowest_plasmon_eV": 6.46, "interband_onset_eV": null, "reflectance_percent": {"450 nm": 57, "550 nm": 60, "633 nm": 59, "650 nm": 59}, "permittivity_at_633_nm": {"ε1": -3.9, "ε2": 23}, "interband_ε2": {"0.5 eV": 54, "0.75 eV": 62, "1 eV": 39, "1.25 eV": 31, "1.5 eV": 24, "2 eV": 23, "3 eV": 11, "5 eV": 7.4}, "plasmonic_quality_−ε1/ε2_at_633_nm": 0.17, "colour_CIELAB": {"L*": 82, "a*": 0, "b*": 3, "C*": 3}, "sunlight_absorbed_by_an_opaque_piece_percent": 37, "daylight_through_a_10_nm_film_percent": 22, "width_of_hyperbolic_range_eV": 0.0, "absorption_of_a_small_sphere_in_water_um2_per_um3": {"400 to 700 nm": 17, "700 to 1350 nm": 4.8}, "mean_interband_ε2_from_800_to_2500_nm": 42}, "ground_state": {"method": "r²SCAN", "program": "dft", "energy_above_hull_meV_per_atom": 10, "magnetic_order": "none"}, "notes_on_the_results": {"notes": ["The free electrons' plasma energy is 4.87 eV (4.3 across c and 5.9 along c). The plasmon is given for light polarised along c, where the crystal conducts best. With the transitions between bands, the lowest plasmon lies at 6.46 eV, where that polarisation's ε₁ rises through zero and ε₂, with the free electrons' part, is 2.7. With such a loss a zero counts only if its width is under a fifth of its energy, and this one's width is 1.16 eV. By axis, the lowest plasmons are: none under 8 eV (a zero at 1.61 eV is too damped) across c and 6.46 eV along c.", "Up to 8 eV, the mean ε₂ of the transitions between bands has local peaks of 66 at 0.6 eV and 4.3 at 7.0 eV. For light polarised along c, the ε₂ of the transitions between bands is already over 1 at 0.3 eV, the lowest energy that is looked at, so no onset is given. A clear window, in which it stays under 1 just above the plasmon, is looked for only where the plasmon lies under 5 eV.", "At 633 nm, depending on the polarisation, it reflects 60% across c and 57% along c, a contrast of 3 points.", "The absorption of a small sphere of it in water has no strong, clear peak between 0.5 and 5 eV, but rises to 65 μm² per μm³ by 5 eV. The sphere's plasmon needs ε₁ near −3.5 and a small ε₂.", "From 6.46 eV to 7.02 eV, ε₁ is negative for one polarisation and positive for another, and that is the widest of several such stretches. But to count as hyperbolic it has to be larger in size than ε₂ in both, and no such range is 0.05 eV wide. Within that stretch it comes nearest at 6.55 eV, where ε is −0.52 + 4.0i across c and 0.41 + 2.9i along c.", "The remaining notes are on the crystal's structure and ground state.", "The crystal lies 10 meV per atom above another structure of this formula, one from the Materials Project in space group Pmma."]}, "run_times": {"this_property": ["r²SCAN single point with independent-particle optics (4 atoms, 864 k-points, 73 bands, k·p interpolation between the k-points): 52 s on 4 vCPUs (Intel Xeon)."]}}